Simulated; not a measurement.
{"material": "β-Al₁.₅In₀.₅O₃/β-Al₀.₇₅In₀.₅Ga₀.₇₅O₃ on β-Ga₂O₃(−201)", "family": "junctions of β-Ga₂O₃'s alloys", "design": {"substrate": "beta-Ga2O3", "face": "-201", "first": "beta-Al1.5In0.5O3", "second": "beta-Al0.75In0.5Ga0.75O3"}, "junction": "β-Al₁.₅In₀.₅O₃/β-Al₀.₇₅In₀.₅Ga₀.₇₅O₃ on β-Ga₂O₃(−201)", "structure": "β-gallia", "substrate": "β-Ga₂O₃", "face": "(−201)", "method": {"program": "dft", "version": "0.2.0 for most permittivities and relaxations of superlattices", "settings": "PAW at 520 eV. Each layer is relaxed in r²SCAN as a strained bulk crystal. Its band edges are those of a dielectric-dependent hybrid, which is PBE0 with its share of exact exchange set once to the inverse of the layer's electronic permittivity in r²SCAN. r²SCAN adds the shifts from a finer k-mesh and from spin–orbit coupling. The potentials at the atoms of an r²SCAN superlattice line up the two layers, whose middles are held while the interfaces relax, and the barriers are the mean of its two interfaces'."}, "check_against_measurements": {"summary": "The barrier for electrons was compared with 10 measured junctions of β-(Al,Ga)₂O₃ on β-Ga₂O₃ (Bhuiyan et al., 2020, 2021 and 2023; Wakabayashi et al., 2018), each a valence offset from photoemission plus measured gaps, with up to 52% Al, which was rounded to eighths. Its mean error was 0.07 eV in a value and 0.12 eV in a change between two junctions, but nine of the ten come from one laboratory and are uncertain by 0.15 to 0.2 eV, and four are on (100), which isn't offered here since its calculated value depends by up to 0.2 eV on where the alloy's cell is cut. The barrier for holes, on which the type of alignment rests, failed its check, and the face's effect, alloys with In or more Al, other substrates and the gaps are unchecked.", "properties": {"barrier for electrons": {"bar": "met", "least_change_taken_as_resolved": "0.2 eV"}}, "failed": {"barrier for holes": "an error in a change of 0.133 eV, against a bar of 0.06 and 0.125 for predicting no change"}}, "warnings": "An alloy is one small ordered cell, the interfaces are undoped, and the atoms don't vibrate. Whether a layer could be grown, or would relax its strain, separate or take another structure, is untested.", "definitions": "The barrier for electrons is the second layer's conduction edge less the first's, and that for holes is the first's valence edge less the second's. Of the four methods, the last is the result, and the only one that the check against measurements speaks of. The substrate only sets the lattice in the plane. Strain is positive under tension, against a lattice that in an alloy is interpolated linearly between calculated ones.", "barriers_from_the_first_layer_into_the_second_eV": {"r²SCAN": {"electrons": -0.744, "holes": -0.123}, "HSE06": {"electrons": -0.695, "holes": -0.146}, "dielectric-dependent hybrid": {"electrons": -0.798, "holes": -0.34}, "that hybrid with spin–orbit coupling": {"electrons": -0.798, "holes": -0.34}}, "calculated_alignment": "straddling (type I)", "layers": [{"material": "β-Al₁.₅In₀.₅O₃", "is_an_ordered_model_of_an_alloy": true, "strains_along_the_cell_vectors_in_the_plane_percent": [-0.7, 0.13], "principal_strains_in_the_plane_percent": [-0.7, 0.13], "strain_along_the_growth_percent": 0.64, "mean_bonds_A": {"In–O": 2.135, "Al–O": 1.966, "Al–O in tetrahedra": 1.773}, "electronic_permittivity_r2scan": 3.22, "share_of_exact_exchange": 0.311, "orbitals_of_the_edges_r2scan": {"valence": {"O 2p": 0.969, "Al 3p": 0.02}, "conduction": {"O 2s": 0.283, "O 2p": 0.094, "In 5s": 0.316, "In 5p": 0.022, "Al 3s": 0.277, "Al 3p": 0.008}}, "gap_eV": {"r²SCAN": 3.689, "HSE06": 4.748, "dielectric-dependent hybrid": 6.105, "that hybrid with spin–orbit coupling": 6.107}, "structure_before_relaxing_A": {"symbols": ["O", "O", "O", "O", "O", "O", "O", "O", "O", "O", "O", "O", "In", "Al", "In", "Al", "Al", "Al", "Al", "Al"], "cell": [[14.736743, 0.0, 0.0], [0.0, 3.039, 0.0], [3.419624, 0.0, 4.662337]], "positions": [[3.291515, 0.0, 1.011727], [10.659887, 1.5195, 1.011727], [13.057498, 0.0, 1.025714], [5.689126, 1.5195, 1.025714], [8.215625, 0.0, 1.235519], [15.583997, 1.5195, 1.235519], [9.940742, 0.0, 3.426818], [2.57237, 1.5195, 3.426818], [5.098869, 0.0, 3.636623], [12.467241, 1.5195, 3.636623], [14.864852, 0.0, 3.65061], [7.496481, 1.5195, 3.65061], [5.031011, 0.0, 0.027974], [12.399382, 1.5195, 0.027974], [13.125357, 0.0, 4.634363], [5.756985, 1.5195, 4.634363], [14.726992, 0.0, 1.795], [7.35862, 1.5195, 1.795], [3.429376, 0.0, 2.867337], [10.797747, 1.5195, 2.867337]]}, "structure_after_relaxing_A": {"symbols": ["O", "O", "O", "O", "O", "O", "O", "O", "O", "O", "O", "O", "In", "Al", "In", "Al", "Al", "Al", "Al", "Al"], "cell": [[14.736743, 0.0, 0.0], [0.0, 3.039, 0.0], [3.430259, 0.0, 4.684095]], "positions": [[3.108828, -0.0, 1.102677], [10.919621, 1.5195, 1.043798], [13.232139, 0.0, 0.911394], [5.725048, 1.5195, 1.155835], [8.078331, -0.0, 1.393071], [15.531654, 1.5195, 1.266395], [10.088671, 0.0, 3.291024], [2.635349, 1.5195, 3.4177], [4.934863, -0.0, 3.772701], [12.441954, 1.5195, 3.52826], [15.058174, 0.0, 3.581418], [7.247382, 1.5195, 3.640297], [4.973651, -0.0, -0.023562], [12.570329, 1.5195, -0.033786], [13.193351, 0.0, 4.707657], [5.596673, 1.5195, 4.717881], [14.787523, 0.0, 1.78316], [7.28873, 1.5195, 1.870573], [3.379479, -0.0, 2.900934], [10.878273, 1.5195, 2.813522]]}}, {"material": "β-Al₀.₇₅In₀.₅Ga₀.₇₅O₃", "is_an_ordered_model_of_an_alloy": true, "strains_along_the_cell_vectors_in_the_plane_percent": [-2.07, -1.46], "principal_strains_in_the_plane_percent": [-2.07, -1.46], "strain_along_the_growth_percent": 1.88, "mean_bonds_A": {"In–O": 2.128, "Al–O": 1.963, "Al–O in tetrahedra": 1.797, "Ga–O in tetrahedra": 1.835}, "electronic_permittivity_r2scan": 3.53, "share_of_exact_exchange": 0.283, "orbitals_of_the_edges_r2scan": {"valence": {"O 2p": 0.971, "Al 3p": 0.011}, "conduction": {"O 2s": 0.271, "O 2p": 0.115, "In 5s": 0.23, "In 5p": 0.02, "Al 3s": 0.089, "Al 3p": 0.005, "Ga 4s": 0.263, "Ga 4p": 0.007}}, "gap_eV": {"r²SCAN": 2.822, "HSE06": 3.907, "dielectric-dependent hybrid": 4.968, "that hybrid with spin–orbit coupling": 4.969}, "structure_before_relaxing_A": {"symbols": ["O", "O", "O", "O", "O", "O", "O", "O", "O", "O", "O", "O", "In", "Al", "In", "Al", "Al", "Ga", "Ga", "Ga"], "cell": [[14.736743, 0.0, 0.0], [0.0, 3.039, 0.0], [3.493066, 0.0, 4.76209]], "positions": [[3.307452, 0.0, 1.033373], [10.675824, 1.5195, 1.033373], [13.073655, 0.0, 1.04766], [5.705284, 1.5195, 1.04766], [8.235087, 0.0, 1.261954], [15.603459, 1.5195, 1.261954], [9.994722, 0.0, 3.500136], [2.626351, 1.5195, 3.500136], [5.156154, 0.0, 3.71443], [12.524526, 1.5195, 3.71443], [14.922358, 0.0, 3.728716], [7.553986, 1.5195, 3.728716], [5.031451, 0.0, 0.028573], [12.399823, 1.5195, 0.028573], [13.198358, 0.0, 4.733517], [5.829987, 1.5195, 4.733517], [14.755267, 0.0, 1.833405], [7.386895, 1.5195, 1.833405], [3.474543, 0.0, 2.928685], [10.842914, 1.5195, 2.928685]]}, "structure_after_relaxing_A": {"symbols": ["O", "O", "O", "O", "O", "O", "O", "O", "O", "O", "O", "O", "In", "Al", "In", "Al", "Al", "Ga", "Ga", "Ga"], "cell": [[14.736743, 0.0, 0.0], [0.0, 3.039, 0.0], [3.438924, 0.0, 4.799761]], "positions": [[3.089335, 0.0, 1.100746], [10.900705, 1.5195, 0.989196], [13.217814, 0.0, 0.923237], [5.623313, 1.5195, 1.286931], [8.135733, 0.0, 1.349342], [15.516596, 1.5195, 1.304509], [10.026063, 0.0, 3.420957], [2.610803, 1.5195, 3.532904], [5.0115, -0.0, 3.914418], [12.531622, 1.5195, 3.52075], [15.066749, -0.0, 3.648395], [7.290497, 1.5195, 3.801365], [4.980362, 0.0, 0.026144], [12.569222, 1.5195, -0.038814], [13.206, 0.0, 4.752281], [5.606332, 1.5195, 4.8824], [14.766999, -0.0, 1.838997], [7.291185, 1.5195, 1.963509], [3.436348, -0.0, 2.952761], [10.879495, 1.5195, 2.827583]]}}], "superlattice": {"thicknesses_A": {"β-Al₀.₇₅In₀.₅Ga₀.₇₅O₃": 14.4, "β-Al₁.₅In₀.₅O₃": 14.1}, "atoms_held": [1, 4, 7, 10, 13, 16, 19, 22, 25, 28, 31, 34, 37, 40, 43, 46, 49, 52, 55, 58, 61, 64, 67, 70, 73, 76, 79, 82, 85, 88, 91, 94, 97, 100, 103, 106, 109, 112, 115, 118], "structure_before_relaxing_A": {"symbols": ["O", "O", "O", "O", "O", "O", "O", "O", "O", "O", "O", "O", "O", "O", "O", "O", "O", "O", "O", "O", "O", "O", "O", "O", "O", "O", "O", "O", "O", "O", "O", "O", "O", "O", "O", "O", "In", "In", "In", "Al", "Al", "Al", "In", "In", "In", "Al", "Al", "Al", "Al", "Al", "Al", "Ga", "Ga", "Ga", "Ga", "Ga", "Ga", "Ga", "Ga", "Ga", "O", "O", "O", "O", "O", "O", "O", "O", "O", "O", "O", "O", "O", "O", "O", "O", "O", "O", "O", "O", "O", "O", "O", "O", "O", "O", "O", "O", "O", "O", "O", "O", "O", "O", "O", "O", "In", "In", "In", "Al", "Al", "Al", "In", "In", "In", "Al", "Al", "Al", "Al", "Al", "Al", "Al", "Al", "Al", "Al", "Al", "Al", "Al", "Al", "Al"], "cell": [[14.736743, 0.0, 0.0], [0.0, 3.039, 0.0], [5.870806, 0.0, 28.451568]], "positions": [[3.089335, 0.0, 1.100746], [6.528259, 0.0, 5.900507], [9.967183, 0.0, 10.700268], [10.900705, 1.5195, 0.989196], [14.339629, 1.5195, 5.788957], [3.04181, 1.5195, 10.588718], [13.217814, 0.0, 0.923237], [1.919995, 0.0, 5.722998], [5.358919, 0.0, 10.522759], [5.623313, 1.5195, 1.286931], [9.062237, 1.5195, 6.086692], [12.501161, 1.5195, 10.886453], [8.135733, 0.0, 1.349342], [11.574657, 0.0, 6.149103], [15.013581, 0.0, 10.948864], [0.779853, 1.5195, 1.304509], [4.218777, 1.5195, 6.10427], [7.657701, 1.5195, 10.904031], [10.026063, 0.0, 3.420957], [13.464987, 0.0, 8.220718], [16.903911, 0.0, 13.020479], [2.610803, 1.5195, 3.532904], [6.049727, 1.5195, 8.332665], [9.488651, 1.5195, 13.132426], [5.0115, 0.0, 3.914418], [8.450424, 0.0, 8.714179], [11.889348, 0.0, 13.51394], [12.531622, 1.5195, 3.52075], [15.970546, 1.5195, 8.320511], [4.672727, 1.5195, 13.120272], [15.066749, 0.0, 3.648395], [3.76893, 0.0, 8.448156], [7.207854, 0.0, 13.247917], [7.290497, 1.5195, 3.801365], [10.729421, 1.5195, 8.601126], [14.168345, 1.5195, 13.400887], [4.980362, 0.0, 0.026144], [8.419286, 0.0, 4.825905], [11.85821, 0.0, 9.625666], [18.440028, 1.5195, 28.412754], [1.271403, 1.5195, 4.760947], [4.710327, 1.5195, 9.560708], [13.206, 0.0, 4.752281], [16.644924, 0.0, 9.552042], [5.347105, 0.0, 14.351803], [5.606332, 1.5195, 4.8824], [9.045256, 1.5195, 9.682161], [12.48418, 1.5195, 14.481922], [14.766999, 0.0, 1.838997], [3.46918, 0.0, 6.638758], [6.908104, 0.0, 11.438519], [7.291185, 1.5195, 1.963509], [10.730109, 1.5195, 6.76327], [14.169033, 1.5195, 11.563031], [3.436348, 0.0, 2.952761], [6.875272, 0.0, 7.752522], [10.314196, 0.0, 12.552283], [10.879495, 1.5195, 2.827583], [14.318419, 1.5195, 7.627344], [3.0206, 1.5195, 12.427105], [13.4256, 0.0, 15.50196], [16.855859, 0.0, 20.186055], [5.549375, 0.0, 24.87015], [6.49965, 1.5195, 15.443081], [9.929909, 1.5195, 20.127176], [13.360168, 1.5195, 24.811271], [8.812168, 0.0, 15.310677], [12.242427, 0.0, 19.994772], [15.672686, 0.0, 24.678867], [16.04182, 1.5195, 15.555118], [4.735336, 1.5195, 20.239213], [8.165595, 1.5195, 24.923308], [3.65836, 0.0, 15.792354], [7.088619, 0.0, 20.476449], [10.518878, 0.0, 25.160544], [11.111683, 1.5195, 15.665678], [14.541942, 1.5195, 20.349773], [17.972201, 1.5195, 25.033868], [5.6687, 0.0, 17.690307], [9.098959, 0.0, 22.374402], [12.529218, 0.0, 27.058497], [12.952121, 1.5195, 17.816983], [16.38238, 1.5195, 22.501078], [19.812639, 1.5195, 27.185173], [15.251635, 0.0, 18.171984], [18.681894, 0.0, 22.856079], [7.37541, 0.0, 27.540174], [8.021983, 1.5195, 17.927543], [11.452242, 1.5195, 22.611638], [14.882501, 1.5195, 27.295733], [10.638203, 0.0, 17.980701], [14.068462, 0.0, 22.664796], [17.498721, 0.0, 27.348891], [17.564154, 1.5195, 18.03958], [6.25767, 1.5195, 22.723675], [9.687929, 1.5195, 27.40777], [15.290423, 0.0, 14.375721], [3.983939, 0.0, 19.059816], [7.414198, 0.0, 23.743911], [8.150358, 1.5195, 14.365497], [11.580617, 1.5195, 19.049592], [15.010876, 1.5195, 23.733687], [8.77338, 0.0, 19.10694], [12.203639, 0.0, 23.791035], [9.763092, 0.0, 0.023562], [15.913445, 1.5195, 19.117164], [19.343704, 1.5195, 23.801259], [2.166414, 1.5195, 0.033786], [10.367552, 0.0, 16.182443], [13.797811, 0.0, 20.866538], [17.22807, 0.0, 25.550633], [17.605502, 1.5195, 16.269856], [6.299018, 1.5195, 20.953951], [9.729277, 1.5195, 25.638046], [13.696251, 0.0, 17.300217], [17.12651, 0.0, 21.984312], [5.820026, 0.0, 26.668407], [6.458302, 1.5195, 17.212805], [9.888561, 1.5195, 21.8969], [13.31882, 1.5195, 26.580995]]}, "structure_after_relaxing_A": {"symbols": ["O", "O", "O", "O", "O", "O", "O", "O", "O", "O", "O", "O", "O", "O", "O", "O", "O", "O", "O", "O", "O", "O", "O", "O", "O", "O", "O", "O", "O", "O", "O", "O", "O", "O", "O", "O", "In", "In", "In", "Al", "Al", "Al", "In", "In", "In", "Al", "Al", "Al", "Al", "Al", "Al", "Ga", "Ga", "Ga", "Ga", "Ga", "Ga", "Ga", "Ga", "Ga", "O", "O", "O", "O", "O", "O", "O", "O", "O", "O", "O", "O", "O", "O", "O", "O", "O", "O", "O", "O", "O", "O", "O", "O", "O", "O", "O", "O", "O", "O", "O", "O", "O", "O", "O", "O", "In", "In", "In", "Al", "Al", "Al", "In", "In", "In", "Al", "Al", "Al", "Al", "Al", "Al", "Al", "Al", "Al", "Al", "Al", "Al", "Al", "Al", "Al"], "cell": [[14.736743, 0.0, 0.0], [0.0, 3.039, 0.0], [5.870806, 0.0, 28.451568]], "positions": [[3.08272, 0.0, 1.074534], [6.528259, 0.0, 5.900507], [9.965864, -0.0, 10.698862], [10.916474, 1.5195, 1.010546], [14.339629, 1.5195, 5.788957], [3.046767, 1.5195, 10.58352], [13.241525, 0.0, 0.932164], [1.919995, 0.0, 5.722998], [5.355537, -0.0, 10.526321], [5.624002, 1.5195, 1.241433], [9.062237, 1.5195, 6.086692], [12.494384, 1.5195, 10.888547], [8.140893, -0.0, 1.390837], [11.574657, 0.0, 6.149103], [15.002024, -0.0, 10.936065], [0.790438, 1.5195, 1.31207], [4.218777, 1.5195, 6.10427], [7.655751, 1.5195, 10.907423], [10.040229, 0.0, 3.444385], [13.464987, 0.0, 8.220718], [16.895632, 0.0, 12.985005], [2.610775, 1.5195, 3.524483], [6.049727, 1.5195, 8.332665], [9.484954, 1.5195, 13.125646], [5.006847, -0.0, 3.903735], [8.450424, 0.0, 8.714179], [11.900133, 0.0, 13.504681], [12.544404, 1.5195, 3.521167], [15.970546, 1.5195, 8.320511], [4.660116, 1.5195, 13.160598], [15.073347, 0.0, 3.655959], [3.76893, 0.0, 8.448156], [7.193805, -0.0, 13.252065], [7.281, 1.5195, 3.805622], [10.729421, 1.5195, 8.601126], [14.166803, 1.5195, 13.397459], [4.963874, 0.0, -0.014897], [8.419286, 0.0, 4.825905], [11.857932, 0.0, 9.624374], [18.461082, 1.5195, 28.435164], [1.271403, 1.5195, 4.760947], [4.707646, 1.5195, 9.557318], [13.207917, 0.0, 4.75618], [16.644924, 0.0, 9.552042], [5.342949, -0.0, 14.387758], [5.603452, 1.5195, 4.877731], [9.045256, 1.5195, 9.682161], [12.507397, 1.5195, 14.463432], [14.786556, 0.0, 1.850887], [3.46918, 0.0, 6.638758], [6.903653, -0.0, 11.438698], [7.273505, 1.5195, 1.965973], [10.730109, 1.5195, 6.76327], [14.165741, 1.5195, 11.55745], [3.432146, 0.0, 2.931891], [6.875272, 0.0, 7.752522], [10.317588, 0.0, 12.549783], [10.885148, 1.5195, 2.846008], [14.318419, 1.5195, 7.627344], [3.025909, 1.5195, 12.422991], [13.431635, -0.0, 15.526968], [16.855859, 0.0, 20.186055], [5.550362, 0.0, 24.872237], [6.484509, 1.5195, 15.423023], [9.929909, 1.5195, 20.127176], [13.352731, 1.5195, 24.817631], [8.788913, -0.0, 15.301621], [12.242427, 0.0, 19.994772], [15.674877, 0.0, 24.677164], [16.043612, 1.5195, 15.596519], [4.735336, 1.5195, 20.239213], [8.172328, 1.5195, 24.921309], [3.661438, 0.0, 15.759387], [7.088619, 0.0, 20.476449], [10.527413, 0.0, 25.168433], [11.101439, 1.5195, 15.65688], [14.541942, 1.5195, 20.349773], [17.973412, 1.5195, 25.029967], [5.659811, -0.0, 17.673732], [9.098959, 0.0, 22.374402], [12.53156, -0.0, 27.089645], [12.953454, 1.5195, 17.826761], [16.38238, 1.5195, 22.501078], [19.816293, 1.5195, 27.191663], [15.256493, 0.0, 18.180994], [18.681894, 0.0, 22.856079], [7.366588, -0.0, 27.548245], [8.011826, 1.5195, 17.925111], [11.452242, 1.5195, 22.611638], [14.892474, 1.5195, 27.260536], [10.633005, -0.0, 17.973319], [14.068462, 0.0, 22.664796], [17.513729, 0.0, 27.345343], [17.575777, 1.5195, 18.034993], [6.25767, 1.5195, 22.723675], [9.690614, 1.5195, 27.410276], [15.305799, -0.0, 14.415541], [3.983939, 0.0, 19.059816], [7.414608, -0.0, 23.745979], [8.130083, 1.5195, 14.342702], [11.580617, 1.5195, 19.049592], [15.013317, 1.5195, 23.736968], [8.771127, -0.0, 19.102301], [12.203639, 0.0, 23.791035], [9.768937, 0.0, -0.011358], [15.916546, 1.5195, 19.120993], [19.343704, 1.5195, 23.801259], [2.143755, 1.5195, 0.052253], [10.348366, -0.0, 16.170421], [13.797811, 0.0, 20.866538], [17.232903, 0.0, 25.550472], [17.622985, 1.5195, 16.266964], [6.299018, 1.5195, 20.953951], [9.732972, 1.5195, 25.642781], [13.698884, -0.0, 17.320001], [17.12651, 0.0, 21.984312], [5.817145, -0.0, 26.672265], [6.453534, 1.5195, 17.196124], [9.888561, 1.5195, 21.8969], [13.313528, 1.5195, 26.586116]]}}, "run_times": ["r²SCAN relaxation of a strained layer in the DFT code, 2 runs (20 atoms): 34 to 45 s each on 16 vCPUs (AMD EPYC).", "r²SCAN bands and permittivity of a strained layer in the DFT code, 2 runs (20 atoms): 53 to 75 s each on 16 vCPUs (AMD EPYC).", "r²SCAN, HSE06, dielectric-dependent hybrid and spin–orbit levels of a strained layer in the DFT code, 2 runs (20 atoms): 57 to 96 s each on 16 vCPUs (AMD EPYC).", "r²SCAN relaxation of the superlattice (120 atoms): 107 s on 16 vCPUs (Intel Xeon)."]}